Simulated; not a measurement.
{"property": "local vibrational modes of a defect", "host": "germanium", "formula": "Ge", "defect": "As on a site of Ge paired with an interstitial O", "symbol": "As_Ge–O_i", "charge": "+1", "space_group_of_the_host": "Fd-3m", "series": ["Local modes of an interstitial O paired with another defect, in germanium", "Local modes of As_Ge–O_i in germanium, by charge", "Local modes of As_Ge–O_i(+1) across hosts"], "method": "Every value is calculated by DFT, and not measured, in the plane-wave PAW program VASP 6.6.1, and is in the meta-GGA r²SCAN unless it's under another method's name. The cell has 64 sites, on the measured lattice (at 298 K, doi:10.1107/S0021889875010965), with a shifted 2×2×2 k-mesh, a cutoff of 500 eV and the PAW files As_GW, Ge_d and O_GW_new. Its charge has a uniform background, and its forces no correction for that. Each run began with a rough one in PBEsol, from neutral atoms, whose mismatch in charge can set off a BRMIX warning there. The form and spin that it starts from were the lowest at this charge in HSE06, in a search of many sites, shapes and spins in our DFT code, on an earlier build, in which this charge is stable for some Fermi levels. That leaves out states whose carrier spreads into the host's bands. Such a search misses a lower form in about 4% of cases. r²SCAN relaxed that start, and moved the light atom (O#1) by ±0.02 Å along three axes. The other force constants began as the perfect supercell's in r²SCAN, with guessed springs for new bonds. Those that a local mode needs were then calculated, by further moves along it, until at least 95% of it lay along calculated moves. That analysis is by our own code. To compare methods, r²SCAN, the screened hybrid HSE06 and the GGAs PBEsol and RPBE were each set to relax the defect in a cell of 64 sites with one k-point, and to move it there along the highest of those modes, up to three (only the highest of a degenerate set), allowing for a small change in their shape. All keep that one lattice. Each method's own would change its values. There is no dispersion term, spin–orbit coupling, temperature or zero-point expansion of the lattice.", "lab_check": "For modes of heavier atoms, r²SCAN passed a check against 45 measured lines in semiconductors, with none in an oxide. It found no mode for one. Its harmonic values of the rest were 2.0% off on average and 9% at worst, and its changes between defects in one host were 8% off, with the right sign in 269 of the 270 that were over 3%. HSE06 was about 2% off, and PBEsol and RPBE 3 to 4% too low. Over both H and heavier atoms, 45 isotope shifts were 4.6% off. Most of the measured lines were read in abstracts, reviews and tables, and no mode in a gap of the host's bands was among them.", "known_error": "No larger cell was tried in this host. In silicon, a cell of this size with this k-mesh mostly gave wavenumbers up to 3% lower than one of 216 sites, and another structure for H beside Pt or Ag. Harder PAW files at 950 eV changed 115 defects' modes by 0.5% on average and 7% at most. Moving every atom changed three defects' by at most 0.2%. A mode near a band's edge can count as local in one cell and not in another, and one can be missed if it's weakly localised, above all in a gap, or if it lies mostly on a displaced neighbour. Under 1,000 cm⁻¹ HSE06's values, which come from its forces, are now and then rough. ", "definitions": "A local mode here lies outside the perfect crystal's phonon bands (over 1% above their top, or in a gap and 2.5% clear of them), and has at least 30% of its kinetic energy on the light atoms and their neighbours. The defect's other atoms may have modes of their own, which are given apart, and only where they were calculated and lie over 2% above the bands. The point group is that of the atoms within about 3 Å of the defect, to 0.05 Å. Modes that it makes degenerate are given as one, at their mean, since the cell's shape and its k-points can split them, and can lower the point group too. Wavenumbers are harmonic unless they're called anharmonic, and are for each element's commonest isotope. Whether a mode shows in infrared absorption or Raman scattering isn't calculated. A light atom's force constants and own wavenumbers are with every other atom held, along its three principal axes, and aren't lines of a spectrum. Its quartiles are those of the wavenumbers among which its kinetic energy along that axis is shared once all atoms move. Inside the host's bands these are rough, since they rest mostly on the perfect crystal's force constants, and are no sharp lines. A small v is a vacancy.", "structure_in_r²SCAN": {"shape": "One O lies between the sites, with 2 Ge at 1.76 to 1.79 Å. One As lies on a 4-fold site of Ge, with 4 Ge at 2.43 to 2.51 Å and 1 O at 2.85 Å. Those two atoms are 2.85 Å apart. Of the host's other atoms, these have drawn apart: Ge–Ge from 2.45 to 3.27 Å.", "point_group": "C1", "atoms_Å": {"O#1": "0.000 0.000 0.000", "Ge#2": "-0.515 -1.478 -0.810", "Ge#3": "1.358 0.435 1.075", "As#4": "-1.841 0.073 -2.171"}, "largest_force_left_eV/Å": 0.004}, "electrons_in_r²SCAN": {"net_spin_μB": 0, "least_gap_within_one_spin_at_the_k_point_eV": 0.77, "energies_of_other_net_spins_above_it_unrelaxed_with_64_sites_and_one_k_point_eV": {"2 μB": 0.91}}, "top_of_the_host's_phonon_bands_in_r²SCAN": "297 cm⁻¹, from the force constants of a perfect cell of 216 sites.", "local_modes": [{"r²SCAN_wavenumber_cm⁻¹": 848, "degeneracy": 1, "lies": "186% above the host's phonon bands", "motion": "O#1 moves to and fro between Ge#2 and Ge#3, lengthening one distance as it shortens the other: an asymmetric stretch.", "shares_of_its_kinetic_energy": {"O#1": 0.91, "Ge#2": 0.05, "Ge#3": 0.04}, "moves_for_a_longest_of_1": {"O#1": "0.56 0.60 0.57", "Ge#2": "-0.03 -0.09 -0.05", "Ge#3": "-0.07 -0.02 -0.06"}, "changes_of_bonds_with_those_moves": {"O#1–Ge#2": 1.04, "O#1–Ge#3": -1.01}, "direction_of_O#1's_move": "2° from a ⟨111⟩ direction", "isotopes_in_r²SCAN": [{"change": "¹⁸O in place of ¹⁶O at O#1", "wavenumber_cm⁻¹": 804, "shift_cm⁻¹": -44.2}], "by_method_with_64_sites_and_one_k_point_cm⁻¹": {"r²SCAN": 845, "HSE06": 867, "PBEsol": 795, "RPBE": 776}, "methods'_range_as_%_of_their_mean": 11.1}, {"r²SCAN_wavenumber_cm⁻¹": 442, "degeneracy": 1, "lies": "49% above the host's phonon bands", "shares_of_its_kinetic_energy": {"O#1": 0.55, "Ge#2": 0.23, "Ge#3": 0.21}, "moves_for_a_longest_of_1": {"O#1": "-0.63 0.74 -0.22", "Ge#2": "-0.06 -0.26 -0.12", "Ge#3": "0.23 0.04 0.17"}, "changes_of_bonds_with_those_moves": {"O#1–Ge#2": 0.63, "O#1–Ge#3": 0.72}, "direction_of_O#1's_move": "13° from a ⟨110⟩ direction", "isotopes_in_r²SCAN": [{"change": "¹⁸O in place of ¹⁶O at O#1", "wavenumber_cm⁻¹": 429, "shift_cm⁻¹": -13.7}], "by_method_with_64_sites_and_one_k_point_cm⁻¹": {"r²SCAN": 440, "HSE06": 439, "PBEsol": 428, "RPBE": 428}, "methods'_range_as_%_of_their_mean": 2.8}], "light_atoms_in_r²SCAN": [{"atom": "O#1", "neighbours_Å": {"Ge#2": 1.762, "Ge#3": 1.786}, "angle_between_them_°": 135, "principal_axes": [{"axis": "-0.56 -0.60 -0.57", "force_constant_eV/Å²": 38.7, "own_wavenumber_cm⁻¹": 811, "quartiles_cm⁻¹": [850, 850, 850]}, {"axis": "-0.62 0.76 -0.20", "force_constant_eV/Å²": 7.24, "own_wavenumber_cm⁻¹": 351, "quartiles_cm⁻¹": [190, 440, 440]}, {"axis": "-0.55 -0.24 0.80", "force_constant_eV/Å²": 0.68, "own_wavenumber_cm⁻¹": 108, "quartiles_cm⁻¹": [10, 110, 130]}]}], "bonds_by_method_with_64_sites_and_one_k_point_Å": {"mean from O#1 to Ge#2 and Ge#3": {"r²SCAN": 1.774, "HSE06": 1.762, "PBEsol": 1.784, "RPBE": 1.798}}, "host_crystal": {"primitive_cell_Å": ["0.0000 2.8289 -2.8289", "-2.8285 -2.8288 0.0000", "0.0000 2.8289 2.8289"], "supercell_matrices": {"64 sites": [[2, 4, 2], [2, 0, 2], [2, 0, -2]]}}, "run_times": ["r²SCAN relaxation, force constants and local modes, in VASP, in the small cell, on a 2×2×2 k-mesh (65 atoms): 4,125 s on 32 vCPUs (Intel Xeon).", "r²SCAN relaxation and displacements, in VASP, in the small cell (65 atoms): 1,879 s on 16 vCPUs (AMD EPYC).", "HSE06 relaxation and displacements, in VASP, in the small cell (65 atoms): 2,834 s on 32 vCPUs (AMD EPYC).", "PBEsol relaxation and displacements, in VASP, in the small cell (65 atoms): 993 s on 16 vCPUs (Intel Xeon).", "RPBE relaxation and displacements, in VASP, in the small cell (65 atoms): 904 s on 16 vCPUs (AMD EPYC).", "r²SCAN single point at another spin, in VASP, in the small cell (65 atoms): 277 s on 32 vCPUs (AMD EPYC)."]}